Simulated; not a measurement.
{"property": "XPS core-level shifts at a defect", "host": "silicon", "formula": "Si", "space_group": "Fd-3m", "defect": "Ge on a site of Si next to an interstitial H", "symbol": "Ge_Si–H_i(-1)", "charge": -1, "series": ["Core-level shifts of Ge in silicon", "Core-level shifts of the host's atoms around a guest on a site of Si next to an interstitial H in silicon"], "method": "Every value is calculated by DFT, and not measured, in the plane-wave PAW program VASP 6.6.1. The cell has 216 sites, on a lattice from r²SCAN in our DFT code, with one mean-value k-point, a cutoff of 410 eV, a finer grid for the density than usual and the PAW files Ge_d_GW, H and Si_GW. The start is the lowest state of this charge in an earlier search of many sites, shapes and spins, in r²SCAN and HSE06. Its relaxation is in the meta-GGA r²SCAN, as a closed shell. That state's bonds, charges and core levels are used to choose at most three atoms, within 5.5 Å of the defect. On that structure, r²SCAN, the screened hybrid HSE06 and the GGA PBEsol give each one's binding energy as the difference of two total energies (ΔSCF), without and with a whole core hole. Its electron leaves the cell, the valence electrons relax, and the atoms and the other core electrons are held. The hole has no spin, and there is no spin–orbit coupling. Such an energy holds a constant of the PAW file, so only its shift is given, from a reference in the same supercell. Our own code aligns each cell with the perfect one by its far atoms' core levels, and takes out the potential of a charged defect's images, as Kumagai and Oba's point charges (Phys. Rev. B 89, 195205) in the crystal's calculated static permittivity. The warm-ups start from neutral atoms' density, which in a charged cell draws a harmless warning from VASP's mixer (BRMIX).", "definitions": "A positive shift is to a higher binding energy. It's that between two peaks of one sample, with one Fermi level, in the limit of few defects. A defect that moves the Fermi level also moves all the peaks together, which isn't counted. A charged defect's own potential is counted, with no screening by free carriers or by a nearby defect of the other sign. The initial-state part is from the Kohn–Sham core level in the ground state, and the screening part is the rest, which is negative where the electrons screen the hole better than at the reference. The final state is the one that an SCF with a closed shell reached, and there are no satellites, widths or intensities. Few atoms lie beside a dilute defect, so a shift doesn't show that its peak could be seen. A small v is a vacancy.", "lab_check": "This method missed its lab check, whose mark was a mean miss of 25%. On 36 shifts of a host's atom with one or two known bonds changed, r²SCAN's mean miss was 0.63 eV, or 56% of the measured shifts' mean size (59% in HSE06 and 52% in PBEsol). Of the 34 that were measured at 0.3 eV or more, it gave 33 the right sign and 1 almost no shift, but it gave the smaller shift of Si–H in silicon the wrong sign. All are lines of O, C, Si, Ge or As, so no metal's line was checked, and none was measured at a lone defect in a bulk crystal. They are of the same bond at a surface, at an interface or in a film, where its strain, screening and charge differ. Our shift was too large in 13 of the 14 where our defect was charged (mostly O–H), and too small in 15 of the 22 where it was neutral. On 6 shifts between two forms of a guest, mostly in heavily doped or implanted samples, r²SCAN's mean miss was 2.55 eV (89%), with every sign right. Most of that miss is from two shifts in SiO₂ between forms of opposite charge, which it made about 2.5 times too large.", "known_error": "In our tests in r²SCAN, a cell about twice as large moved 35 shifts at 16 charged defects by a mean 0.02 eV (1.5% of their mean size) and at most 0.08, and 12 shifts at 6 neutral ones by a mean 0.04 eV (6%) and at most 0.15, at a deep defect in silicon. A cutoff of 600 eV with harder PAW files for the light elements moved 20 shifts by a mean 0.01 eV (0.7%). Like atoms' core levels in the perfect cells differ by up to 0.04 eV, and mostly by under 0.01, so a shift of under 0.1 eV means little. Searching 61 defects again, with three times the random moves, found a lower state at 7 of their 183 stable charges (4%).", "notes": ["H has no core level.", "With one k-point, atoms that should be alike beside a deep defect in silicon can differ in their places and shifts, and the most shifted of them is the one given. ", "In our tests on a few gas molecules, the frozen core of this PAW file for Si made Si 2p shifts about 10% larger than all-electron ΔSCF's in PySCF with bonds to F or Cl, and about 20% with bonds to O."], "lines": [{"line": "Ge 2p", "atom": "Ge2", "which": "the defect's own Ge", "neighbours_in_r²SCAN": "4 Si at 2.41 to 2.58 Å", "against": "the line of Ge_Si(0) in the same crystal", "shift_eV": {"r²SCAN": -0.74, "HSE06": -0.77, "PBEsol": -0.67}, "agreement_between_methods": "The three methods agree on the sign. They span 0.10 eV, or 14% of their mean size.", "parts_in_r²SCAN_eV": {"initial_state": -0.67, "screening": -0.07}, "alignment_and_images_included_in_r²SCAN_eV": -0.2, "reference_sites_in_r²SCAN": [{"neighbours": "4 Si at 2.39 to 2.40 Å"}]}, {"line": "Si 2p", "atom": "Si3", "which": "the Si whose bonds the defect changes most, or one of several such, which is on or near a site of its own, 1.6 Å from the nearest part of the defect", "neighbours_in_r²SCAN": "1 H at 1.64 Å, 3 Si at 2.34 Å and 1 Ge at 2.58 Å", "against": "the line of Si in the perfect crystal", "shift_eV": {"r²SCAN": -0.46, "HSE06": -0.47, "PBEsol": -0.43}, "agreement_between_methods": "The three methods agree on the sign. They span 0.04 eV, or 9% of their mean size.", "parts_in_r²SCAN_eV": {"initial_state": -0.46, "screening": 0.0}, "alignment_and_images_included_in_r²SCAN_eV": -0.22, "reference_sites_in_r²SCAN": [{"neighbours": "4 Si at 2.36 Å"}]}], "structure_in_r²SCAN": {"shape": "One H lies between the sites, with 1 Si at 1.64 Å. One Ge lies on a 4-fold site of Si, with 4 Si at 2.41 to 2.58 Å. Those two atoms are 4.22 Å apart.", "largest_force_eV_per_Å": 0.02, "triplet_above_the_closed_shell_at_this_structure_and_k_point_eV": 0.99, "nearest_and_most_shifted_atoms": {"columns": "atom, x, y and z (Å from the defect's middle), and initial-state shift (eV; Ge 2p and Si 2p) from its own site in the perfect crystal, or for one of the defect's own atoms from its reference", "rows": ["H1 -1.218 -1.218 1.218 –", "Ge2 1.218 1.218 -1.218 -0.67", "Si3 -0.272 -0.272 0.273 -0.46", "Si4 2.682 -0.020 -2.682 -0.29", "Si5 2.681 2.682 0.020 -0.29", "Si6 -0.020 2.682 -2.681 -0.29", "Si7 -2.751 -0.008 2.751 -0.34", "Si8 -2.751 -2.751 0.008 -0.34", "Si9 -0.008 -2.752 2.752 -0.34", "Si10 -1.424 1.405 1.424 -0.49", "Si11 1.405 -1.424 1.424 -0.49", "Si12 -1.424 -1.423 -1.404 -0.49", "Si13 -1.376 -4.095 1.376 -0.25", "Si14 -1.376 -1.376 4.096 -0.25", "Si15 -4.095 -1.376 1.376 -0.25", "Si16 4.064 -1.381 -1.350 -0.26", "Si17 -4.117 -4.116 -1.334 -0.31"]}, "references": {"Ge_Si(0)": "One Ge lies on a 4-fold site of Si, with 4 Si at 2.39 to 2.40 Å."}, "primitive_cell_Å": ["0.0000 2.7221 -2.7221", "-2.7221 -2.7221 0.0000", "0.0000 2.7221 2.7221"], "supercell_matrix": [[-3, -6, -3], [-3, 0, 3], [-3, 0, -3]], "nearest_image_Å": 16.3}, "run_times": ["r²SCAN relaxation in VASP, with core levels and a triplet's single point, 2 runs (216 to 217 atoms): 1,030 to 2,006 s each on 16 vCPUs (AMD EPYC).", "r²SCAN relaxation of the perfect cell in VASP, with core levels (216 atoms): 643 s on 16 vCPUs (AMD EPYC).", "r²SCAN single point in VASP, and its Bader charges in critic2 (216 atoms): 1,472 s on 16 vCPUs (AMD EPYC).", "r²SCAN single points without a core hole and with each, in VASP, from a semilocal warm-up, 3 runs (216 to 217 atoms): 648 to 1,693 s each on 16 vCPUs (AMD EPYC, Intel Xeon).", "HSE06 single point without a core hole, in VASP, from a semilocal warm-up, 3 runs (216 to 217 atoms): 1,165 to 1,624 s each on 16 vCPUs (AMD EPYC, Intel Xeon).", "HSE06 single point with a core hole, in VASP, from a semilocal warm-up, 4 runs (216 to 217 atoms): 1,073 to 1,590 s each on 16 vCPUs (AMD EPYC, Intel Xeon).", "PBEsol single points without a core hole and with each, in VASP, from a semilocal warm-up, 3 runs (216 to 217 atoms): 422 to 765 s each on 16 vCPUs (AMD EPYC).", "PBEsol single point without a core hole, in VASP, from a semilocal warm-up (216 atoms): 143 s on 16 vCPUs (Intel Xeon)."]}